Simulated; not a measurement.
{"material": "amorphous Si₀.₆Tb₀.₄O₁.₈ on monolayer WS₂", "family": "amorphous insulators on monolayer channels", "design": {"channel": "WS2", "host": "Si", "guest": "Tb", "share": 0.4, "nitrogen": 0}, "what": "one periodic stack of amorphous Si₀.₆Tb₀.₄O₁.₈ and monolayer WS₂, with two interfaces", "formula": "Tb16W12H8O76S24Si24", "method": "A stack is periodic, with one perfect trigonal prismatic sheet of 12 formula units between the two faces of a film of the insulator. The film was melted and quenched alone by the learned potential PET-MAD, with every mass set to 25 u, and four hydrogens on each face, which extra anions balance (two H₂O in an oxide). Restraints kept it within 21 Å, the anions apart, and each hydrogen on an anion near its face. That potential, with D3's dispersion, laid the sheet on the film and set the stack's height. Then r²SCAN+rVV10 relaxed its atoms for up to about eight steps at Γ, and r²SCAN at one other k-point lined up the sheet and the film's middle by the potentials at their atoms. The insulator's edges are medians over 6 cells of the glass alone, which PET-MAD quenched and r²SCAN relaxed. They are from PBE0 with 1/ε∞ of exact exchange, in one snapshot of PET-MAD's zero-point and 300 K vibrations. The sheet is cut from the 2H crystal, as r²SCAN+rVV10 relaxes that. Its edges are the free sheet's in HSE06, each moved as spin–orbit coupling moves r²SCAN's. The code is our DFT code, but for the crystal, the spin–orbit shifts and the glass's ε∞, which are VASP's.", "check_against_measurements": {"summary": "This method failed its check, against 20 barriers for holes by photoemission on MoS₂ and WS₂ of one or more layers. A change of insulator was 1.31 eV off (root mean square), where 0.5 was allowed and predicting no change gives 1.28. The values were 1.0 eV off, and the worst, one each of TiO₂ and ZnO, 2.5 eV. Three changes of channel on silica were 0.95 eV off, against 0.57. Six conduction edges by internal photoemission were from 0.4 eV too low to 1.4 eV too high. These figures are from before hydrogen was tethered to the anions in the melt. The channel's gap, which the barrier for electrons subtracts, is unchecked, as are the density, the permittivity and the bonds.", "properties": {}}, "known_limit": "Where our DFT code holds a lanthanide's 4f shell in the core, it uses pslibrary's PAW files with an added f projector. That projector was set by agreement with VASP, so a repeat in VASP isn't wholly independent.", "caveats": ["The barriers rest on the dipoles of the film's faces, which the potential and the assumed amount of hydrogen set, and the standard errors leave that out. The potential feels no long-range field, and nothing keeps a film unpolarised. So a stack's barriers are for the film's middle, between faces whose own can differ by 2 eV. An insulator that is grown on a sheet may meet it quite differently, and its screening of the sheet's gap isn't included.", "A stack has a gap if r²SCAN gives it over 0.3 eV at its one k-point. The others are averaged in, and the mean is unsound if they are the majority.", "The learned potential treated Tb as Y. DFT has Tb with its 4f shell in the core, so the edges leave out any 4f levels.", "By our own rule, a cell is partly crystallised if its cations' strongest Bragg peak is over half a perfect crystal's. Glassy ones have 0.15 to 0.4 of it, and some lie between.", "The hybrid's gaps of these glasses can miss those of real films by about 2 eV either way. Silica's is 9.9 eV against a measured 8.9 (Afanas'ev and Stesmans, 2000).", "The quick quench leaves defects in some films, such as molecules of water, or silicon with under four anions."], "against_photoemission": "This very pair wasn't compared. In the check's SiO₂ on monolayer WS₂, the barrier for holes is 0.97 eV above one group's measured value. In the check's SiO₂ on multilayer WS₂, the insulator's conduction edge over the channel's valence edge is 0.59 eV above one group's measured value, and the barrier for holes is 0.85 eV above one group's measured value. This design may miss by another amount.", "this_stack": {"electron_barrier_ev": 2.035, "hole_barrier_ev": 3.258, "r2scan_gap_at_one_k_point_ev": 2.454}, "mean_of_all_stacks": {"electron_barrier_ev": 2.504, "hole_barrier_ev": 2.789, "percent_with_a_gap": 100.0}, "partly_crystallised": false, "strongest_bragg_peak_of_the_cations": 0.167, "closest_pair_across_without_hydrogen": {"atoms": "S–O", "angstrom": 2.97}, "hydrogens_on_no_anion": 0, "oxygens_with_two_or_more_hydrogens": 1, "silicons_with_under_four_anions": 0, "quench_ps": 14.7, "structure_from_learned_potential": {"lattice_angstrom": [[10.97, 0.0, 0.0], [-5.485, 9.5, 0.0], [0.0, 0.0, 25.455]], "sites_fractional": [["W", 0.1593, 0.6758, 0.0692], ["S", 0.8243, 0.3419, 0.0076], ["S", 0.8249, 0.3415, 0.13], ["W", 0.3247, 0.0089, 0.0693], ["S", 0.9922, 0.676, 0.0086], ["S", 0.992, 0.6754, 0.1305], ["W", 0.158, 0.1755, 0.0692], ["S", 0.8251, 0.842, 0.0075], ["S", 0.8244, 0.842, 0.1301], ["W", 0.3253, 0.5094, 0.069], ["S", 0.9916, 0.1755, 0.0077], ["S", 0.9906, 0.1761, 0.1299], ["W", 0.4917, 0.8424, 0.0689], ["S", 0.1585, 0.5094, 0.0075], ["S", 0.1585, 0.509, 0.13], ["W", 0.4916, 0.3429, 0.07], ["S", 0.1583, 0.0089, 0.008], ["S", 0.1576, 0.0087, 0.1305], ["W", 0.6581, 0.6752, 0.069], ["S", 0.3252, 0.3419, 0.0082], ["S", 0.3239, 0.3423, 0.1307], ["W", 0.8243, 0.0083, 0.0688], ["S", 0.4918, 0.6757, 0.0075], ["S", 0.492, 0.6763, 0.1303], ["W", 0.6577, 0.1756, 0.0691], ["S", 0.3249, 0.843, 0.0077], ["S", 0.3253, 0.8428, 0.1305], ["W", 0.8249, 0.5081, 0.0694], ["S", 0.4905, 0.1774, 0.009], ["S", 0.4909, 0.175, 0.1306], ["W", 0.9912, 0.8425, 0.0692], ["S", 0.6584, 0.5079, 0.0081], ["S", 0.6595, 0.5094, 0.1309], ["W", 0.9915, 0.3427, 0.0688], ["S", 0.6582, 0.0096, 0.0075], ["S", 0.6586, 0.0097, 0.1301], ["Tb", 0.8435, 0.3368, 0.2885], ["Tb", 0.03, 0.266, 0.3792], ["O", 0.42, 0.1133, 0.7159], ["O", 0.9372, 0.6686, 0.8108], ["O", 0.58, 0.7362, 0.5542], ["Si", 0.473, 0.7022, 0.5059], ["O", 0.2685, 0.6963, 0.3701], ["O", 0.2003, 0.9487, 0.3342], ["Si", 0.2893, 0.3466, 0.6101], ["Si", 0.4447, 0.9449, 0.5101], ["Tb", 0.1909, 0.8931, 0.4143], ["O", 0.3909, 0.22, 0.3319], ["Si", 0.6973, 0.5219, 0.3603], ["Tb", 0.193, 0.7732, 0.5722], ["O", 0.5251, 0.4767, 0.3644], ["O", 0.0567, 0.5751, 0.5258], ["O", 0.4809, 0.6051, 0.4615], ["O", 0.0179, 0.4511, 0.3557], ["O", 0.1824, 0.7035, 0.8456], ["Si", 0.8779, 0.945, 0.6655], ["O", 0.7245, 0.4617, 0.415], ["O", 0.7347, 0.145, 0.8489], ["Si", 0.9453, 0.856, 0.5635], ["Tb", 0.4362, 0.2493, 0.5318], ["O", 0.4436, 0.1606, 0.6077], ["O", 0.8448, 0.8345, 0.6149], ["O", 0.4312, 0.8919, 0.5711], ["O", 0.5337, 0.1106, 0.4985], ["O", 0.0034, 0.9543, 0.7012], ["O", 0.0764, 0.3468, 0.5197], ["Si", 0.2456, 0.7387, 0.686], ["O", 0.9353, 0.1369, 0.4558], ["O", 0.844, 0.3155, 0.4716], ["O", 0.4017, 0.7598, 0.6849], ["Si", 0.7866, 0.0636, 0.8056], ["O", 0.9054, 0.0237, 0.8226], ["Tb", 0.6048, 0.2301, 0.6658], ["O", 0.776, 0.6937, 0.3582], ["O", 0.5432, 0.4913, 0.7457], ["O", 0.0758, 0.9993, 0.4359], ["O", 0.7245, 0.885, 0.6894], ["O", 0.419, 0.433, 0.5698], ["Si", 0.6152, 0.1875, 0.8564], ["O", 0.6295, 0.444, 0.6532], ["O", 0.7363, 0.7208, 0.7959], ["O", 0.2133, 0.1895, 0.5882], ["O", 0.1028, 0.909, 0.5819], ["Si", 0.2925, 0.7519, 0.7962], ["O", 0.7411, 0.1779, 0.3648], ["Si", 0.7545, 0.8259, 0.3701], ["O", 0.7949, 0.8693, 0.4316], ["O", 0.9198, 0.3374, 0.6234], ["O", 0.8718, 0.6982, 0.5395], ["Si", 0.0726, 0.437, 0.6519], ["O", 0.1841, 0.7089, 0.7447], ["Tb", 0.5634, 0.8441, 0.6258], ["O", 0.9455, 0.9947, 0.2394], ["O", 0.9778, 0.4653, 0.2304], ["O", 0.6519, 0.4218, 0.5301], ["O", 0.8574, 0.1893, 0.7606], ["Tb", 0.9929, 0.9078, 0.7872], ["Si", 0.9116, 0.3546, 0.7543], ["O", 0.4386, 0.0338, 0.3819], ["O", 0.733, 0.4518, 0.3132], ["O", 0.695, 0.3633, 0.8656], ["Tb", 0.2448, 0.0661, 0.652], ["O", 0.3063, 0.6187, 0.5285], ["O", 0.5138, 0.0968, 0.9044], ["Tb", 0.6253, 0.2243, 0.4238], ["O", 0.9255, 0.9578, 0.5234], ["Tb", 0.5864, 0.9845, 0.3283], ["O", 0.3549, 0.3397, 0.6692], ["Si", 0.842, 0.1669, 0.6127], ["O", 0.6406, 0.2652, 0.2359], ["O", 0.264, 0.3504, 0.3814], ["O", 0.9733, 0.448, 0.8076], ["O", 0.0439, 0.4088, 0.7135], ["O", 0.6846, 0.0919, 0.6356], ["O", 0.3774, 0.6715, 0.7958], ["O", 0.2797, 0.8885, 0.4947], ["O", 0.1884, 0.4105, 0.6245], ["O", 0.993, 0.2219, 0.2987], ["O", 0.238, 0.8621, 0.6557], ["O", 0.1609, 0.5062, 0.4394], ["Si", 0.9376, 0.9846, 0.4611], ["O", 0.4992, 0.8502, 0.4783], ["Si", 0.5141, 0.472, 0.6834], ["Si", 0.3768, 0.0607, 0.7769], ["O", 0.0365, 0.6609, 0.4202], ["Tb", 0.7156, 0.4968, 0.7899], ["O", 0.1357, 0.6073, 0.6445], ["O", 0.8551, 0.9681, 0.3363], ["O", 0.3864, 0.9223, 0.7933], ["O", 0.5932, 0.7886, 0.3579], ["O", 0.515, 0.188, 0.8089], ["O", 0.781, 0.3772, 0.7352], ["O", 0.7411, 0.0604, 0.2652], ["O", 0.6484, 0.9264, 0.7877], ["Tb", 0.6499, 0.5824, 0.5813], ["Si", 0.363, 0.0582, 0.3274], ["Si", 0.1139, 0.5862, 0.392], ["O", 0.5397, 0.6195, 0.6588], ["O", 0.4516, 0.0386, 0.2812], ["Tb", 0.4011, 0.5965, 0.387], ["Tb", 0.8529, 0.529, 0.4861], ["O", 0.9304, 0.0997, 0.6383], ["O", 0.9495, 0.5347, 0.8972], ["Si", 0.1521, 0.5121, 0.5041], ["Si", 0.8836, 0.0611, 0.2812], ["Si", 0.3931, 0.3155, 0.3812], ["O", 0.2202, 0.0309, 0.7881], ["Tb", 0.5588, 0.7305, 0.749], ["O", 0.8275, 0.1414, 0.5497], ["O", 0.4249, 0.2607, 0.4356], ["Si", 0.0172, 0.5942, 0.8384], ["Si", 0.9151, 0.2364, 0.5006], ["H", 0.5598, 0.1729, 0.2479], ["H", 0.6208, 0.3351, 0.2508], ["H", 0.0005, 0.0569, 0.2114], ["H", 0.0758, 0.5181, 0.2218], ["H", 0.5425, 0.0389, 0.9231], ["H", 0.9793, 0.5999, 0.9264], ["H", 0.7354, 0.7742, 0.8261], ["H", 0.7829, 0.4103, 0.8867]]}, "structure_after_r2scan": {"lattice_angstrom": [[10.97, 0.0, 0.0], [-5.485, 9.5, 0.0], [0.0, 0.0, 25.455]], "sites_fractional": [["W", 0.1327, 0.6799, 0.0711], ["S", 0.7977, 0.346, 0.0091], ["S", 0.8002, 0.3468, 0.1322], ["W", 0.2984, 0.0133, 0.0715], ["S", 0.9656, 0.6805, 0.01], ["S", 0.9656, 0.6798, 0.1329], ["W", 0.1318, 0.1803, 0.0713], ["S", 0.7987, 0.8469, 0.0094], ["S", 0.7977, 0.846, 0.1328], ["W", 0.299, 0.5135, 0.0707], ["S", 0.9654, 0.1796, 0.0093], ["S", 0.965, 0.1813, 0.1327], ["W", 0.465, 0.8465, 0.0713], ["S", 0.1328, 0.5139, 0.0089], ["S", 0.1329, 0.5131, 0.1322], ["W", 0.465, 0.3467, 0.0717], ["S", 0.132, 0.0135, 0.0097], ["S", 0.1317, 0.0135, 0.1329], ["W", 0.6322, 0.6801, 0.0711], ["S", 0.2989, 0.3462, 0.0096], ["S", 0.2981, 0.3472, 0.133], ["W", 0.7988, 0.0133, 0.0713], ["S", 0.4659, 0.6806, 0.0093], ["S", 0.4652, 0.6797, 0.1327], ["W", 0.6315, 0.1804, 0.0714], ["S", 0.299, 0.8474, 0.0095], ["S", 0.2986, 0.8461, 0.1331], ["W", 0.7987, 0.5128, 0.0712], ["S", 0.4641, 0.1808, 0.0104], ["S", 0.4645, 0.1795, 0.1332], ["W", 0.9649, 0.847, 0.0714], ["S", 0.6316, 0.5127, 0.0097], ["S", 0.6327, 0.5136, 0.133], ["W", 0.9659, 0.3473, 0.0705], ["S", 0.6318, 0.0133, 0.01], ["S", 0.6318, 0.0136, 0.133], ["Tb", 0.8486, 0.3326, 0.2848], ["Tb", 0.0247, 0.2619, 0.3783], ["O", 0.4315, 0.1134, 0.7152], ["O", 0.9446, 0.6668, 0.8104], ["O", 0.5882, 0.733, 0.5518], ["Si", 0.4819, 0.7002, 0.5032], ["O", 0.2697, 0.6995, 0.3709], ["O", 0.2116, 0.9469, 0.3317], ["Si", 0.2978, 0.3455, 0.6093], ["Si", 0.4556, 0.9448, 0.5088], ["Tb", 0.2007, 0.8872, 0.4121], ["O", 0.3996, 0.2171, 0.3307], ["Si", 0.6989, 0.5161, 0.3604], ["Tb", 0.2008, 0.7726, 0.5706], ["O", 0.5275, 0.4716, 0.3639], ["O", 0.0653, 0.5693, 0.5258], ["O", 0.4872, 0.6026, 0.4583], ["O", 0.0216, 0.4512, 0.3538], ["O", 0.1905, 0.7059, 0.8452], ["Si", 0.8862, 0.9433, 0.6652], ["O", 0.7279, 0.4621, 0.4161], ["O", 0.7424, 0.1443, 0.849], ["Si", 0.9536, 0.8534, 0.5633], ["Tb", 0.4397, 0.2442, 0.5302], ["O", 0.4511, 0.1576, 0.6069], ["O", 0.8521, 0.8337, 0.6142], ["O", 0.4404, 0.89, 0.5696], ["O", 0.5467, 0.1104, 0.4971], ["O", 0.0112, 0.9507, 0.7008], ["O", 0.0888, 0.3426, 0.5178], ["Si", 0.254, 0.7381, 0.6851], ["O", 0.9423, 0.1295, 0.4551], ["O", 0.8568, 0.3117, 0.4698], ["O", 0.4096, 0.758, 0.6843], ["Si", 0.794, 0.0646, 0.8051], ["O", 0.9128, 0.0246, 0.8216], ["Tb", 0.6153, 0.2285, 0.6645], ["O", 0.7792, 0.688, 0.3549], ["O", 0.5508, 0.4908, 0.7448], ["O", 0.0798, 0.989, 0.4341], ["O", 0.7338, 0.8841, 0.6894], ["O", 0.4262, 0.4313, 0.5685], ["Si", 0.6236, 0.1879, 0.8568], ["O", 0.6387, 0.4432, 0.6524], ["O", 0.7424, 0.719, 0.7971], ["O", 0.2211, 0.1881, 0.5877], ["O", 0.1117, 0.9103, 0.5816], ["Si", 0.2999, 0.7537, 0.7957], ["O", 0.7598, 0.1766, 0.3645], ["Si", 0.7558, 0.8186, 0.3681], ["O", 0.7992, 0.863, 0.4293], ["O", 0.9288, 0.3358, 0.6231], ["O", 0.8839, 0.6941, 0.5408], ["Si", 0.0817, 0.4363, 0.6517], ["O", 0.1924, 0.7117, 0.7439], ["Tb", 0.5722, 0.84, 0.6246], ["O", 0.9461, 0.985, 0.2377], ["O", 0.9865, 0.486, 0.2336], ["O", 0.658, 0.4162, 0.5298], ["O", 0.8651, 0.191, 0.7604], ["Tb", 0.0024, 0.908, 0.7874], ["Si", 0.9218, 0.3567, 0.7544], ["O", 0.452, 0.0333, 0.3797], ["O", 0.7313, 0.4367, 0.3157], ["O", 0.7052, 0.3635, 0.8659], ["Tb", 0.2532, 0.0659, 0.6526], ["O", 0.3155, 0.6168, 0.5262], ["O", 0.5206, 0.0998, 0.9045], ["Tb", 0.6358, 0.2239, 0.4218], ["O", 0.9286, 0.9484, 0.5215], ["Tb", 0.6007, 0.9831, 0.3266], ["O", 0.3643, 0.3387, 0.6682], ["Si", 0.8523, 0.1651, 0.6122], ["O", 0.6436, 0.265, 0.2343], ["O", 0.265, 0.3418, 0.3806], ["O", 0.9839, 0.4484, 0.8082], ["O", 0.0541, 0.4091, 0.7134], ["O", 0.694, 0.0884, 0.6341], ["O", 0.3838, 0.6721, 0.7952], ["O", 0.2912, 0.8917, 0.4936], ["O", 0.1981, 0.4105, 0.6242], ["O", 0.0052, 0.2186, 0.2968], ["O", 0.2478, 0.8614, 0.6542], ["O", 0.1648, 0.5027, 0.4377], ["Si", 0.9425, 0.9765, 0.4593], ["O", 0.5082, 0.8491, 0.4765], ["Si", 0.5233, 0.4714, 0.6826], ["Si", 0.3876, 0.0631, 0.7763], ["O", 0.0378, 0.6567, 0.4205], ["Tb", 0.7219, 0.4945, 0.7906], ["O", 0.144, 0.6062, 0.644], ["O", 0.8506, 0.9627, 0.334], ["O", 0.3947, 0.924, 0.7932], ["O", 0.5941, 0.7804, 0.3566], ["O", 0.5247, 0.1904, 0.8088], ["O", 0.7929, 0.381, 0.7349], ["O", 0.7545, 0.0675, 0.2622], ["O", 0.6555, 0.9288, 0.7863], ["Tb", 0.6581, 0.5798, 0.5804], ["Si", 0.3745, 0.0564, 0.3255], ["Si", 0.1154, 0.5838, 0.3912], ["O", 0.548, 0.6179, 0.6573], ["O", 0.4638, 0.0369, 0.2796], ["Tb", 0.3982, 0.5888, 0.3844], ["Tb", 0.8605, 0.5244, 0.4865], ["O", 0.9409, 0.0991, 0.6386], ["O", 0.9593, 0.5369, 0.8978], ["Si", 0.1608, 0.5083, 0.5027], ["Si", 0.8926, 0.0598, 0.2789], ["Si", 0.3957, 0.3093, 0.3801], ["O", 0.2311, 0.0353, 0.7861], ["Tb", 0.5669, 0.729, 0.7491], ["O", 0.8396, 0.1397, 0.5492], ["O", 0.4286, 0.2536, 0.4342], ["Si", 0.0257, 0.5945, 0.8389], ["Si", 0.9265, 0.2319, 0.4996], ["H", 0.5643, 0.1705, 0.2455], ["H", 0.6217, 0.3326, 0.2499], ["H", 0.041, 0.0347, 0.2244], ["H", 0.0558, 0.5837, 0.2318], ["H", 0.5522, 0.0495, 0.9267], ["H", 0.9836, 0.6026, 0.9266], ["H", 0.7436, 0.773, 0.8274], ["H", 0.7915, 0.4106, 0.8878]]}, "definitions": "The barrier for holes is the channel's valence edge less the insulator's, and that for electrons is the insulator's conduction edge less the channel's. By our own rule, the glass's valence edge passes over one filled level for every 20 anions, which in oxides usually puts it 0.2 to 0.7 eV under the highest, and with nitrogen can put it further. Its conduction edge passes over up to as many empty levels that are spread over fewer than ten atoms.", "run_times": ["r²SCAN and HSE06 on the channel in our DFT code, 2 runs (3 to 12 atoms): 22 to 28 s each on 16 vCPUs (AMD EPYC, Intel Xeon).", "melt, quench and vibrations of the glass with PET-MAD, 6 runs (112 atoms): 1,760 to 2,272 s each on 4 vCPUs (AMD EPYC, Intel Xeon).", "r²SCAN relaxation of the glass in our DFT code, 6 runs (112 atoms): 105 to 449 s each on 16 vCPUs (AMD EPYC, Intel Xeon).", "levels of the glass in our DFT code, once with HSE06 and twice with dielectric-dependent PBE0, 6 runs (112 atoms): 232 to 529 s each on 16 vCPUs (AMD EPYC, Intel Xeon).", "melt and quench of the film with PET-MAD, 16 runs (124 atoms): 1,040 to 4,933 s each on 4 vCPUs (AMD EPYC, Intel Xeon).", "relaxation of the sheet on the film with PET-MAD and D3, 16 runs (160 atoms): 317 to 821 s each on 4 vCPUs (AMD EPYC, Intel Xeon).", "r²SCAN+rVV10 relaxation of the stack in our DFT code, 16 runs (160 atoms): 62 to 259 s each on 16 vCPUs (AMD EPYC, Intel Xeon)."]}